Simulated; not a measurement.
{"formula": "KDyS2", "space_group": "R-3m", "property": "lattice thermal conductivity", "of": {"temperature_K": 300}, "method": {"name": "the phonons' Boltzmann equation with three-phonon, four-phonon and isotope scattering, and wave-like tunnelling between branches, on forces from r²SCAN+rVV10", "program": "Our DFT code, phono3py 4.13 and FourPhonon 1.3, with our own scripts for the force constants", "known_error": "In our test of r²SCAN near 300 K on 44 crystals that are bonded in three dimensions, it lay typically 13% above single crystals' measured values and 50% above polycrystals', and one in ten was off by a factor of 2."}, "notes": ["The conductivity is a mean over directions, for the perfect lattice as it is at 0 K, whether or not that survives to this temperature.", "The force constants were fitted to the forces in 108 randomly displaced supercells, with Born charges found by perturbation theory in our DFT code with r²SCAN.", "The strongest bonds set the cubic forces' share, which says little of a loosely held atom.", "The carriers' medians are weighted by the heat that each mode carries, and that of the free path needn't be the product of the other two. These medians follow whichever modes still carry the heat, so more scattering can raise them.", "The carriers' speed along a direction is only its part that way, and the figures that name no direction are of the mean.", "Branches are counted from the lowest at each wavevector.", "The phonons' mesh has 3,969 wavevectors, and a listed mode's share of the heat is that of all its equivalent wavevectors together. The modes nearest Γ also stand for the longer waves that the mesh misses, so their shares, and those of the lowest frequencies, depend on the mesh.", "Tunnelling between branches is in the conductivity, and is left out of the shares of the heat and of the medians.", "The grains' walls are taken to scatter every phonon. The values by axis within one grain have the bulk crystal's tunnelling.", "The 4f levels of Dy, which scatter phonons and hold heat in a real crystal, are left out.", "Wavevectors q are in the reciprocal axes of the conventional cell.", "Our tests of these vibrations against measurement had no crystal with a partly filled 4f shell in the core.", "The remaining notes are on the crystal's structure and ground state.", "Dy is calculated as trivalent, with its 4f electrons held in the core, so their moment and levels are left out. Its PAW file is pslibrary's, regenerated with an added f projector that was set by agreement with VASP.", "The gap in r²SCAN+rVV10 is usually too narrow, but the 4f levels that are left out, above all Pr's and Tb's, can really lie inside a wide gap, and make the real one narrower still."], "caution": "The crystal's structure or ground state is in some doubt; see the notes after the results.", "values": {"conductivity_W_per_m_K": 5.2, "conductivity_by_axis_W_per_m_K": {"a": 6.3, "b": 6.3, "c": 3.1}, "isotopically_pure_conductivity_W_per_m_K": 5.3, "conductivity_in_100_nm_grains_W_per_m_K": 3.6, "conductivity_by_axis_within_one_100_nm_grain_W_per_m_K": {"a": 4.6, "b": 4.6, "c": 1.7}, "frequency_below_which_heat_is_carried_in_100_nm_grains_cm-1": {"50%": 76, "90%": 139}, "percent_of_heat_by_the_lowest_three_branches_in_100_nm_grains": 80, "lattice_thermal_diffusivity_mm2_per_s": 3.4, "isochoric_heat_capacity_MJ_per_m3_K": 1.53, "heat_carriers": {"median_free_path_nm": 26, "median_speed_km_per_s": 2.3, "median_lifetime_ps": 12, "percent_of_heat_capacity_that_carries_half_the_heat": 2.8}, "heat_carriers_along_the_best_direction": {"median_speed_km_per_s": 1.7, "median_lifetime_ps": 11, "percent_of_heat_capacity_that_carries_half_the_heat": 2.2}, "heat_carriers_along_the_worst_direction": {"median_speed_km_per_s": 1.7, "median_lifetime_ps": 32, "percent_of_heat_capacity_that_carries_half_the_heat": 0.26}, "frequency_below_which_heat_is_carried_cm-1": {"50%": 64, "90%": 126}, "percent_of_heat_by_frequency_cm-1": {"0 to 20": 10, "20 to 40": 19, "40 to 60": 17, "60 to 80": 19, "80 to 100": 16, "100 to 120": 6, "120 to 140": 5, "140 to 160": 2, "160 to 180": 0, "over 180": 5}, "percent_of_heat_by_branch": {"1": 25, "2": 30, "3": 31, "4": 5, "5": 3, "6": 2, "7 to 12": 5}, "modes_that_carry_the_most_heat": [{"branch": 3, "at": "q = (1/21, 0, 0)", "equivalent_wavevectors": 6, "frequency_cm-1": 23, "speed_km_per_s": 5.0, "lifetime_ps": 60, "percent_of_heat": 3.0}, {"branch": 2, "at": "q = (1/21, 0, 1/3)", "equivalent_wavevectors": 6, "frequency_cm-1": 19, "speed_km_per_s": 2.8, "lifetime_ps": 180, "percent_of_heat": 2.7}, {"branch": 1, "at": "q = (0, 1/21, 1/3)", "equivalent_wavevectors": 6, "frequency_cm-1": 19, "speed_km_per_s": 2.8, "lifetime_ps": 160, "percent_of_heat": 2.4}, {"branch": 3, "at": "q = (0, 0, 1/3)", "equivalent_wavevectors": 2, "frequency_cm-1": 22, "speed_km_per_s": 4.2, "lifetime_ps": 150, "percent_of_heat": 2.3}, {"branch": 1, "at": "q = (1/21, 0, 1/3)", "equivalent_wavevectors": 6, "frequency_cm-1": 16, "speed_km_per_s": 2.3, "lifetime_ps": 160, "percent_of_heat": 1.6}, {"branch": 2, "at": "q = (1/21, 0, 0)", "equivalent_wavevectors": 6, "frequency_cm-1": 13, "speed_km_per_s": 3.0, "lifetime_ps": 80, "percent_of_heat": 1.5}, {"branch": 3, "at": "q = (0, 1/21, 1/3)", "equivalent_wavevectors": 6, "frequency_cm-1": 29, "speed_km_per_s": 4.1, "lifetime_ps": 35, "percent_of_heat": 1.2}, {"branch": 3, "at": "q = (1/21, 1/21, 0)", "equivalent_wavevectors": 6, "frequency_cm-1": 38, "speed_km_per_s": 4.7, "lifetime_ps": 30, "percent_of_heat": 1.1}], "heat_capacity_weighted_anharmonic_linewidth_percent_of_frequency": 1.4, "cubic_forces_at_classical_thermal_displacements_percent_of_harmonic": 20, "four_phonon_percent_of_heat_carrying_phonons_scattering": 7, "tunnelling_percent_of_conductivity": 1}, "structure": {"cell": {"a": 4.016, "c": 21.791}, "sites": [["K", "3a", 0, 0, 0], ["Dy", "3b", 0, 0, 0.5], ["S", "6c", 0, 0, 0.2347]], "relaxed_in": "r²SCAN+rVV10", "starting_structure": "a measured one from the Crystallography Open Database"}, "ground_state": {"method": "r²SCAN+rVV10", "program": "our DFT code", "energy_above_hull_meV_per_atom": 0, "magnetic_order_without_4f_moments": "none"}, "notes_on_the_results": {"notes": ["The conductivity would be 9% higher without four-phonon scattering, and 2% lower in the relaxation-time approximation.", "Our own correction for the longest sound waves, which phono3py's mesh samples poorly, gives 7% of the conductivity.", "By the fitted force constants, the lowest optical mode at Γ is 105 cm⁻¹, moving the atoms mostly perpendicular to c, with 76% of its kinetic energy on K and 23% on Dy; and the lowest mode of the waves that double the cell, at q = (0, 0, 3/2), is 43 cm⁻¹, moving the atoms mostly perpendicular to c, with 80% of its kinetic energy on Dy and 20% on S.", "A separate calculation of its harmonic spectrum, by frozen waves, found no imaginary mode at its own wavevectors.", "The remaining notes are on the crystal's structure and ground state.", "Learned potentials relaxed some other structures of this formula and put them higher, and DFT didn't calculate them, so one may still be lower."]}, "run_times": {"this_property": ["Drawing of randomly displaced supercells: 1 s on 4 vCPUs (AMD EPYC).", "Our DFT code, r²SCAN+rVV10 single point, 48 runs: from 7 s to 20 s (both of those: 32 atoms, 2×2×2 k-mesh) on 16 vCPUs (AMD EPYC), summing to 8.6 min.", "Our DFT code, r²SCAN+rVV10 single point, 64 runs: from 8 s (16 atoms, 2×2×2 k-mesh) to 22 s (20 atoms, 18 k-points) on 4 vCPUs (AMD EPYC), summing to 17 min.", "Our DFT code, r²SCAN DFPT permittivity and Born charges with their ground state (4 atoms, 108 k-points, 256-point k-mesh for the field's response in a reduced basis, 400-point k-mesh for the sum of the electric susceptibility): 89 s on 4 vCPUs (AMD EPYC).", "phono3py and FourPhonon, phonon Boltzmann transport with three-phonon scattering and randomly sampled four-phonon processes, after a fit of force constants to given forces (4 atoms, 3,969 three-phonon q-points): 2.8 min on 16 vCPUs (Intel Xeon).", "Together these used 4.3 vCPU-hours."]}}